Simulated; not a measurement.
{"formula": "Nd2B8O15", "space_group": "P2/c", "property": "electric field gradients and quadrupole couplings", "method": {"name": "r²SCAN", "program": "our DFT code", "known_error": "In our tests on 74 crystals, 83 quadrupole couplings of various elements lay typically 10% from the measured ones, and within 25% four times in five, though small ones can be far off."}, "notes": ["The gradients are for atoms at rest. Vzz is the tensor's principal value of largest size. A coupling is the size of eQVzz/h, for the isotope's tabulated quadrupole moment Q (Stone, IAEA, INDC(NDS)-0833, 2021). A site's number counts its element's sites in the structure's order.", "Any hyperfine field from the 4f moments of Nd is left out.", "The remaining notes are on the crystal's structure and ground state.", "Nd is calculated as trivalent, with its 4f electrons held in the core, so their moment and levels are left out. Its PAW file is pslibrary's, regenerated with an added f projector that was set by agreement with VASP.", "The gap in r²SCAN is usually too narrow, but the 4f levels that are left out, above all Pr's and Tb's, can really lie inside a wide gap, and make the real one narrower still."], "caution": "Some of these results are doubtful; see the notes after them.", "structure": {"cell": {"a": 9.115, "b": 4.199, "c": 12.467, "beta": 116.95}, "sites": [["Nd", "4g", 0.1417, 0.2391, 0.4476], ["B", "4g", 0.1059, 0.2854, 0.7037], ["B", "4g", 0.283, 0.2294, 0.234], ["B", "4g", 0.4057, 0.2844, 0.8734], ["B", "4g", 0.4126, 0.2078, 0.0852], ["O", "2e", 0, 0.8531, 0.25], ["O", "4g", 0.0253, 0.2433, 0.5777], ["O", "4g", 0.1397, 0.3774, 0.2358], ["O", "4g", 0.2768, 0.1206, 0.7628], ["O", "4g", 0.2853, 0.2749, 0.1213], ["O", "4g", 0.3372, 0.3108, 0.9587], ["O", "4g", 0.4279, 0.3761, 0.3389], ["O", "4g", 0.4413, 0.1302, 0.5883]], "relaxed_in": "r²SCAN", "starting_structure": "a calculated one from the Materials Project"}, "values": {"sites": {"Nd": {"Vzz_1e21_V_per_m2": null}, "B1": {"Vzz_1e21_V_per_m2": 0.9, "asymmetry": 0.84, "Vzz_axis": "at 79° to its shortest bond (to O)", "isotope": "11B", "quadrupole_coupling_size_MHz": 0.885, "highest_NQR_line_MHz": 0.492}, "B2": {"Vzz_1e21_V_per_m2": -0.78, "asymmetry": 0.67, "Vzz_axis": "at 26° to its shortest bond (to O)", "isotope": "11B", "quadrupole_coupling_size_MHz": 0.769, "highest_NQR_line_MHz": 0.412}, "B3": {"Vzz_1e21_V_per_m2": -0.75, "asymmetry": 0.73, "Vzz_axis": "at 28° to its shortest bond (to O)", "isotope": "11B", "quadrupole_coupling_size_MHz": 0.734, "highest_NQR_line_MHz": 0.398}, "B4": {"Vzz_1e21_V_per_m2": 0.55, "asymmetry": 0.57, "Vzz_axis": "towards a neighbouring O", "isotope": "11B", "quadrupole_coupling_size_MHz": 0.544, "highest_NQR_line_MHz": 0.286}, "O1": {"Vzz_1e21_V_per_m2": 9.77, "asymmetry": 0.35, "isotope": "17O", "quadrupole_coupling_size_MHz": 6.05, "highest_NQR_line_MHz": 1.77}, "O2": {"Vzz_1e21_V_per_m2": 4.98, "asymmetry": 0.48, "isotope": "17O", "quadrupole_coupling_size_MHz": 3.08, "highest_NQR_line_MHz": 0.888}, "O3": {"Vzz_1e21_V_per_m2": 8.53, "asymmetry": 0.43, "isotope": "17O", "quadrupole_coupling_size_MHz": 5.28, "highest_NQR_line_MHz": 1.53}, "O4": {"Vzz_1e21_V_per_m2": -12.6, "asymmetry": 0.16, "isotope": "17O", "quadrupole_coupling_size_MHz": 7.77, "highest_NQR_line_MHz": 2.32}, "O5": {"Vzz_1e21_V_per_m2": 9.81, "asymmetry": 0.4, "isotope": "17O", "quadrupole_coupling_size_MHz": 6.07, "highest_NQR_line_MHz": 1.77}, "O6": {"Vzz_1e21_V_per_m2": 9.05, "asymmetry": 0.57, "isotope": "17O", "quadrupole_coupling_size_MHz": 5.6, "highest_NQR_line_MHz": 1.59}, "O7": {"Vzz_1e21_V_per_m2": -13.2, "asymmetry": 0.03, "isotope": "17O", "quadrupole_coupling_size_MHz": 8.18, "highest_NQR_line_MHz": 2.45}, "O8": {"Vzz_1e21_V_per_m2": 9.69, "asymmetry": 0.83, "isotope": "17O", "quadrupole_coupling_size_MHz": 6.0, "highest_NQR_line_MHz": 1.63}}}, "ground_state": {"method": "r²SCAN", "program": "our DFT code", "energy_above_hull_meV_per_atom": 10, "magnetic_order_without_4f_moments": "none"}, "notes_on_the_results": {"notes": ["In 10²¹ V/m², Vzz comes out as −11.9 (asymmetry 0.57) at Nd. That isn't given as a value, since the 4f electrons are frozen as a round shell, which leaves out their own gradient.", "By Löwdin's projections, B1's p orbital along the axis of Vzz holds 0.58 electrons, and the two across it 0.61 each on average; B2's p orbital along the axis of Vzz holds 0.62 electrons, and the two across it 0.57 each on average; B3's p orbital along the axis of Vzz holds 0.61 electrons, and the two across it 0.57 each on average. These counts move charge from anions to cations, so they compare only between sites with like neighbours, and to about 0.03 electron. In our tests an imbalance of under 0.2 electron followed the gradient poorly.", "Where the asymmetry is near 1, Vzz's sign and axis say little."]}, "run_times": {"this_property": ["Our DFT code, r²SCAN single point with electric field gradients (50 atoms, 96 k-points): 13 s on 16 vCPUs (AMD EPYC).", "Our DFT code, r²SCAN single point (50 atoms, 96 k-points): 34 s on 16 vCPUs (AMD EPYC).", "Together these used 13 vCPU-minutes."]}}